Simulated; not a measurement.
{"formula": "Au6Zn", "space_group": "R-3m", "property": "Bader charges", "method": {"name": "r²SCAN, with Bader's analysis of the density", "program": "our DFT code", "known_error": "In our tests on over 100 crystals, our DFT code's and VASP's mean charges of an element differed by 0.01 e in the median, and by about 0.3 e at most, in perchlorates, where our DFT code's match a calculation with all the electrons."}, "notes": ["Sites are numbered by element in the order of the structure's list, and are given only where an element's atoms differ by 0.05 e or more.", "A Bader charge is not an oxidation state: in a salt it's usually smaller, and in an alloy it also counts how the atoms share the space.", "Our own script averages the atoms' charges, and gives any maximum of the density on a bond between two like atoms of a non-metal or metalloid to those atoms.", "Electrons between the atoms, as in an electride, count as an atom's unless the density has a maximum there.", "The values leave out spin–orbit coupling."], "values": {"mean_charges_e": {"Au": -0.12, "Zn": 0.7}, "charges_of_unlike_sites_e": {"Au1": -0.09, "Au2": -0.2, "Au3": -0.06}, "mean_basin_volumes_Å3": {"Au": 18.1, "Zn": 11.6}}, "structure": {"cell": {"a": 4.596, "c": 19.675}, "sites": [["Au", "6c", 0, 0, 0.1394], ["Au", "6c", 0, 0, 0.2885], ["Au", "6c", 0, 0, 0.4289], ["Zn", "3a", 0, 0, 0]], "relaxed_in": "r²SCAN", "starting_structure": "a calculated one from the Alexandria database"}, "ground_state": {"method": "r²SCAN", "program": "our DFT code", "energy_above_hull_meV_per_atom": 43, "magnetic_order": "none"}, "run_times": {"this_property": ["Our DFT code, r²SCAN single point with Bader charges (7 atoms, 864 k-points): 19 s on 4 vCPUs (AMD EPYC)."]}}